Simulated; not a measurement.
{"formula": "Tl2CaUSe4", "space_group": "P2/m", "property": "electric field gradients and quadrupole couplings", "method": {"name": "r²SCAN+rVV10", "program": "dft", "known_error": "In our tests on 74 crystals, none a known magnet or with a U, 83 quadrupole couplings lay typically 10% from the measured ones, but small ones can be far off, and in four salts with nearly degenerate d orbitals Fe's Mössbauer splittings were mostly 1.6 to 3 times too large."}, "notes": ["The gradients are for atoms at rest. Vzz is the tensor's principal value of largest size. A coupling is the size of eQVzz/h, for the isotope's tabulated quadrupole moment Q (Stone, IAEA, INDC(NDS)-0833, 2021). A site's number counts its element's sites in the structure's order.", "Spin–orbit coupling is left out, which can move the gradients at and beside Tl and U. In our tests it moved some heavy elements' by next to nothing, and Bi's in Bi₂Se₃ by over half.", "We haven't compared a gradient at Tl1 and Tl2 with measurement, so the known error doesn't cover it.", "The gradients are those of the magnetic state, whose order, uneven filling of the orbitals or slight distortion can give a site a gradient or an asymmetry that the structure's symmetry forbids. Where it makes a site's atoms differ, the largest is given. An NQR line leaves out the hyperfine field of that order, which would split it.", "The remaining notes are on the crystal's structure and ground state.", "A partly filled 5f shell has several states in r²SCAN, and a calculation can end in one that is up to 0.1 eV per atom above the lowest, with another gap and another ranking of the magnetic orders.", "The ground state's moments on uranium are the spins alone, without the orbital moments that spin–orbit coupling brings. The real moments on uranium, and their order, may be quite different, or they may vanish.", "r²SCAN puts the filled 5f levels of uranium too high and the empty ones too low, so the real gap may be much wider than r²SCAN's.", "The ground state's two gaps alone don't show whether spin–orbit coupling has inverted the bands.", "With spin–orbit coupling a gap in r²SCAN+rVV10 is usually too narrow, unless the bands are inverted, so it needn't be nearer the real one than the gap without.", "r²SCAN+rVV10 can choose the wrong magnetic order, or give one to a crystal that really has none."], "structure": {"cell": {"a": 7.223, "b": 4.245, "c": 8.016, "beta": 107.58}, "sites": [["Tl", "1a", 0, 0, 0], ["Tl", "1e", 0.5, 0.5, 0], ["Ca", "1f", 0, 0.5, 0.5], ["U", "1g", 0.5, 0, 0.5], ["Se", "2m", 0.2505, 0, 0.7067], ["Se", "2n", 0.2728, 0.5, 0.292]], "relaxed_in": "r²SCAN+rVV10", "starting_structure": "a calculated one from the Alexandria database"}, "values": {"sites": {"Tl1": {"Vzz_1e21_V_per_m2": -5.29, "asymmetry": 0.11}, "Tl2": {"Vzz_1e21_V_per_m2": -5.64, "asymmetry": 0.01}, "Ca": {"Vzz_1e21_V_per_m2": 0.72, "asymmetry": 0.39, "Vzz_axis": "at 47° to its shortest bond (to Se)", "isotope": "43Ca", "quadrupole_coupling_size_MHz": 0.714, "highest_NQR_line_MHz": 0.151}, "U": {"Vzz_1e21_V_per_m2": null}, "Se1": {"Vzz_1e21_V_per_m2": 3.87, "asymmetry": 0.04}, "Se2": {"Vzz_1e21_V_per_m2": 2.99, "asymmetry": 0.02}}}, "ground_state": {"method": "r²SCAN+rVV10", "program": "dft", "energy_above_hull_meV_per_atom": 8, "magnetic_order": "ferromagnetic"}, "notes_on_the_results": {"notes": ["In 10²¹ V/m², Vzz comes out as +5.51 (asymmetry 0.53) at U. That isn't given as a value, since the f shell may be partly filled, and this calculation can't be relied on for which of its orbitals are filled."]}, "run_times": {"this_property": ["r²SCAN+rVV10 single point with electric field gradients (8 atoms, 168 k-points, spin-polarised): 3.0 min on 16 vCPUs (Intel Xeon)."]}}